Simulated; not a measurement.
{"formula": "SrMnF4", "space_group": "I4_1/a", "property": "surface energy and band edges", "of": {"face": "(0 0 1)", "termination": "2 F, with SrMn at 1.09 Å beneath it as cut"}, "method": {"name": "r²SCAN+U (U = 1.7 eV on Mn) on a slab, with HSE06 for the band edges that are marked so", "program": "dft", "known_error": "Magnets with a gap are untested, and on ten faces of other crystals ionisation energies were on average 0.8 eV too low in r²SCAN and 0.4 eV off in HSE06, and up to 1.7 and 1.1 too low. No slab in those tests had a U."}, "notes": ["The slab was started in the crystal's magnetic order, and no other was tried at the face.", "The band edges are the crystal's own, and leave out the face's states in the gap.", "The moments are sizes, for each element's outermost atoms, however deep those lie. Each is within a sphere whose radius is about 0.4 of its atom's shortest bond, so a change in that bond at the face changes the value by that alone.", "The cut breaks 13.0 Sr–F (2.50 Å) bonds per nm², besides 13.0 Mn–F (2.82 Å) contacts, for the two new faces together.", "With a U, the d or f electrons at a face may have several states, and no other was sought.", "The slab is bare and stoichiometric. A learned potential (PET-OMat) chose its cut and starting positions, from which r²SCAN+U relaxed it, with its middle held. A reconstruction may have been missed.", "The remaining notes are on the crystal's structure and ground state.", "In our tests on five chlorides and bromides, the gap in r²SCAN with a U was up to 1.5 eV too narrow. We have tested no fluoride, whose gap may be several eV too narrow.", "r²SCAN+U can choose the wrong magnetic order, or give one to a crystal that really has none."], "values": {"surface_energy_J_per_m2": 0.59, "ionisation_energy_eV": 7.06, "electron_affinity_eV": 2.38, "ionisation_energy_hse06_eV": 7.82, "electron_affinity_hse06_eV": 2.0, "gap_at_face_eV": 4.21, "filled_surface_states_above_valence_top_eV": 0.48, "tensile_surface_stress_averaged_over_directions_N_per_m": 0.3, "outer_atoms_move_out_from_slab_middle_A": {"F": -0.12}, "moment_within_spheres_of_topmost_atoms_μB": {"Mn": 4.08}, "their_moment_within_spheres_in_the_crystal_μB": {"Mn": 4.17}}, "structure": {"origin_choice": 2, "cell": {"a": 5.546, "c": 11.447}, "sites": [["Sr", "4a", 0, 0.25, 0.125], ["Mn", "4b", 0, 0.25, 0.625], ["F", "16f", 0.1912, 0.004, 0.7203]], "relaxed_in": "r²SCAN+U (U = 1.7 eV on Mn)", "starting_structure": "a calculated one from the Alexandria database", "slab": {"atoms": 36, "thickness_A": 17.2, "surface_cell": {"a": 5.55, "b": 5.55, "gamma": 90.0}}}, "ground_state": {"method": "r²SCAN+U", "program": "dft", "energy_above_hull_meV_per_atom": 30, "magnetic_order": "antiferromagnetic"}, "run_times": {"this_property": ["The learned potential PET-OMat, first guess at the structure, which DFT may not use (12 atoms): 12 s on 4 vCPUs (AMD EPYC).", "The learned potential PET-OMat, screening and relaxations of candidate slabs, 3 runs (at most 96 atoms): from 40 s (1 face) to 6.5 min (13 faces) on 16 vCPUs (AMD EPYC), summing to 8.7 min.", "r²SCAN+U relaxation in a fixed cell, 8 runs (9 k-points, spin-polarised, cell with vacuum): from 22 s (24 atoms, 5 steps) to 2.7 min (60 atoms, 8 steps) on 16 vCPUs (AMD EPYC), summing to 11 min.", "r²SCAN+U single point, 9 runs (spin-polarised, cell with vacuum): from 18 s (24 atoms, 16 k-points) to 85 s (60 atoms, 12 k-points) on 16 vCPUs (AMD EPYC), summing to 6.5 min.", "r²SCAN+U single point, 4 runs (spin-polarised): from 19 s (12 atoms, 60 k-points) to 33 s (24 atoms, 9 k-points, cell with vacuum) on 4 vCPUs (AMD EPYC), summing to 1.7 min.", "r²SCAN+U single point with band energies, 4 runs (spin-polarised, cell with vacuum): from 83 s (36 atoms, 16 k-points, bands at 38 k-points) to 3.9 min (60 atoms, 12 k-points, bands at 29 k-points) on 16 vCPUs (AMD EPYC), summing to 11 min.", "r²SCAN+U single point with band energies, 2 runs (12 atoms, bands at 1 k-point, spin-polarised): 10 s (32 k-points) and 13 s (4×4×4 k-mesh) on 4 vCPUs (AMD EPYC).", "HSE06 single point, 3 runs (spin-polarised): from 12 s (12 atoms, 32 k-points) to 84 s (24 atoms, 9 k-points, cell with vacuum) on 16 vCPUs (AMD EPYC), summing to 2.9 min.", "Together these used 11 vCPU-hours.", "These runs were for 4 cuts of its faces together."]}}